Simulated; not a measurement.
{"formula": "BaHgSe2", "space_group": "Pmc2_1", "property": "orbital make-up of the electronic states", "method": {"name": "r²SCAN+rVV10, with Löwdin's projections of the states", "program": "our DFT code", "known_error": "In our tests on 61 crystals, our DFT code and VASP agreed within 0.05 eV on a centre and 1 point on a share nine times in ten, but another choice of orbitals often changes a share by 10 to 60% of itself, and typically moves a centre by 0.1 eV, or by 0.3 for an early metal's d and 0.7 for a metal's p."}, "notes": ["Our DFT code projects the states on free atoms' orbitals, made orthogonal by Löwdin's method, and our own script averages over energy, so counts and shares are approximate.", "A shell's centre is the mean energy of the middle 80% of its filled states, over all its element's atoms, and its marks are the means around their 10% and 90% points. Its count includes its share of the bonds, so a formally empty shell has one too.", "Energies are from the valence-band top, and states are counted down to −17 eV. A shell may have gaps between its marks, so its centre is a mean and needn't be a level. Weight in a distant band can pull a mark far out, and the centre too.", "The shares of the highest filled and the lowest empty state are means over any states that are degenerate with them. Those within 0.3 eV can differ, since a flatter band nearby can outweigh that state.", "The empty d shell of Ba is projected on for the shares, and not for the counts.", "The d shell of Ba is wide enough to take in part of the neighbours' states, so its weight in the filled states can be too high.", "These states are calculated without spin–orbit coupling, which would split Ba 5p, Hg 5d and Se 4p.", "The remaining notes are on the crystal's structure and ground state.", "Without spin–orbit coupling, a narrow gap in r²SCAN+rVV10 of a compound of Sb, Te, Hg or Tl can be too wide as well as too narrow."], "caution": "Some of these results are doubtful; see the notes after them.", "values": {"filled_shells": {"Ba 5p": {"electrons_per_atom": 6.0, "centre_eV": -12.38, "lower_mark_eV": -13.1, "upper_mark_eV": -11.5}, "Hg 5d": {"electrons_per_atom": 9.9, "centre_eV": -6.55, "lower_mark_eV": -7.0, "upper_mark_eV": -5.8}, "Se 4p": {"electrons_per_atom": 5.2, "centre_eV": -1.69, "lower_mark_eV": -4.4, "upper_mark_eV": -0.6}}, "shares_within_0.3_eV_of_the_valence_band_top_percent": {"Se 4p": 87, "Hg 5d": 6, "Ba 5d": 4, "the rest": 3}, "shares_within_0.3_eV_of_the_conduction_band_bottom_percent": {"Se 4p": 47, "Ba 5d": 4, "Hg 5d": 4, "the rest": 45}, "shares_of_the_highest_filled_state_percent": {"Se 4p": 89, "Ba 5d": 4, "Hg 5d": 4, "the rest": 3}, "shares_of_the_lowest_empty_state_percent": {"Se 4p": 47, "Ba 5d": 4, "Hg 5d": 3, "the rest": 46}}, "structure": {"cell": {"a": 4.374, "b": 14.906, "c": 7.608}, "sites": [["Ba", "2a", 0, 0.1012, 0], ["Ba", "2a", 0, 0.3916, 0.3201], ["Hg", "2b", 0.5, 0.1433, 0.5066], ["Hg", "2b", 0.5, 0.3515, 0.8395], ["Se", "2a", 0, 0.2263, 0.621], ["Se", "2b", 0.5, 0.0164, 0.2755], ["Se", "2b", 0.5, 0.2603, 0.1116], ["Se", "2b", 0.5, 0.4701, 0.6113]], "relaxed_in": "r²SCAN+rVV10", "starting_structure": "a measured one from the Crystallography Open Database"}, "ground_state": {"method": "r²SCAN+rVV10", "program": "our DFT code", "energy_above_hull_meV_per_atom": 0, "magnetic_order": "none"}, "notes_on_the_results": {"notes": ["The highest energy at which Ba 5p holds most of the states is −11.85 eV, with no empty range between that and the next filled states.", "The rest of the states lies in shells that aren't named, such as most elements' outer s, or in no orbital, as between the atoms. At the conduction-band bottom it is so large that the named shells are a poor description. Most metals' empty p shells aren't projected on, so their neighbours' counts and shares take in part of that weight."]}, "run_times": {"this_property": ["Our DFT code, r²SCAN+rVV10 single point with density of states, 2 runs (16 atoms, 72 k-points, 416-point k-mesh for the density of states): 1.8 to 2.0 min each on 16 vCPUs (AMD EPYC).", "Of these, the runs added for the analysis of the shells (methods run: r²SCAN+rVV10) used 32 vCPU-minutes.", "Of these, the runs added for the analysis of the band edges (methods run: r²SCAN+rVV10) used 29 vCPU-minutes.", "A calculation may also rest on runs that weren't added for it."]}}